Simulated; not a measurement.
{"step": "Mo((CH3)3CN)2(N(CH3)2)2* + H* → Mo((CH3)3CN)2(N(CH3)2)* + HN(CH3)2*", "face": "Mo₃Si(110)", "about": "Part of a network of reactions for the thermal atomic layer deposition of Mo3Si on itself. The slab was cut from the crystal at rev-vdW-DF2's lattice (a = 4.891 Å), and is 6.7 Å thick, with its lowest 44% of atoms held and Si outermost. In rev-vdW-DF2 it had the lowest surface energy of 15 endings of 5 low-index faces that aren't polar, each in its smallest cell, at chemical potentials midway between those of the film's equilibria with its two neighbouring solids. In rev-vdW-DF2's tests of this slab with Cl, CO and an adatom, a finer k-mesh than the energies' moved an energy of adsorption by up to 0.008 eV (0.5%), a wider cell (where the site was the same) by 0.005 eV (0.3%), and more held layers by 0.05 eV (3.1%), where the percentages are of those energies' mean size.", "method": "Plane-wave PAW DFT in our DFT code. rev-vdW-DF2 made the structures and vibrations, from starts that learned potentials proposed, and r²SCAN+rVV10, optB88-vdW and RPBE are single points on those structures. optB88-vdW is close kin to rev-vdW-DF2, so their agreement shows little, and RPBE has no dispersion, so it binds large fragments too weakly. A star marks what is adsorbed. Each fragment is alone in its cell on a clean face, where a film that grows is crowded and rough. Energies are electronic, with no zero-point energy unless they say so. The slab is Mo72Si36, with its lowest 48 atoms held, in a cell of 2.03 nm² by 27.5 Å, with a dipole correction. Its k-mesh is 2×2 shifted for structures and 2×2 shifted for energies, which are extrapolated from a Gaussian smearing of 0.2 eV. Each energy had a search for lower electronic states. rev-vdW-DF2's also tested for a magnet, and the other methods have spin only where it found one. Wavenumbers are with the slab held still, so by the reduced mass the stretch of a bond to one of its atoms is too low, by up to about half where that atom is much the lighter. Reactants and products are each at their lowest found, and apart, from runs that aren't among those timed here. For a metal complex that any cycle doses, a whole silane, H2, O2, O3 and N2O, that is only among the forms in which it lands from the gas. Atoms count as bonded within 1.22 times the sum of their covalent radii plus 0.1 Å, and hollows of different stacking aren't told apart.", "search": "The learned potential PET-MAD began 18 scans and 40 guesses with the bonds half made, and refined the lowest, which it also tried at 24 other places. Another learned potential climbed from 32 copies of the lowest tops. DFT tried 3 of the lowest paths, and a lower one may exist. Moves between sites and conformers are taken to be faster than the step. One calculator jumped between all these structures, which is the likely cause of any warning on its trajectory's energy.", "known_errors": ["Against 15 barriers of small molecules on Ru, Rh, Ir and NiAl, derived from measurements (three are those of functionals that match molecular beams, one of them RPBE), the mean absolute error was 0.41 eV (46% of the mean size) in rev-vdW-DF2, 0.50 (55%) in r²SCAN+rVV10, 0.35 (39%) in optB88-vdW and 0.16 (18%) in RPBE. On average rev-vdW-DF2 put the 7 from the gas 0.56 eV (77%) too low, the 5 splittings on the surface 0.29 eV (31%) too low and the 3 recombinations 0.28 eV (22%) too high. In rev-vdW-DF2, 29 differences between them of over 0.2 eV (0.87 on average) were 58% off, and 86% had the right sign. So rev-vdW-DF2 missed our pass mark (0.2 eV and 25%, with differences under 50% off and 85% right in sign). RPBE met it. Trends between faces are barely tested. No measured case had a halogen, a precursor or a large ligand, or was on Mo or a silicide.", "In all 26 whole reactions that were checked against tabulated enthalpies (of metal halides, carbonyls and RuO₄), all four methods put the way from the gaseous precursor to the film too far uphill, by a mean 1.6 to 1.9 eV a molecule (47% to 57% of the mean size). Their spread doesn't show this error, and how it's shared among the steps is unknown.", "A random 162 steps were searched again on PET-MAD alone, about three times as hard and from another seed. In rev-vdW-DF2 its top was over 0.1 eV lower (about 14% of a typical barrier) in 24, and that much higher in 11. Only 10 of the lower ones were converged saddles that lead to the products, and those were at most 0.5 eV lower.", "As a test of the program alone, VASP made r²SCAN+rVV10 single points on the same structures for 1099 steps of smaller fragments without spin. Its barriers differed from our DFT code's by a mean 0.004 eV (0.6% of their mean size), and by at most 0.03."], "outcome": "The top is a saddle that was converged on DFT's forces, with a negative curvature along its mode. DFT relaxations from its two sides gave the structures before and after it. Those could stop at 0.05 eV/Å, so either may be a shelf and no true minimum.", "top_above_the_reactants_eV": {"rev-vdW-DF2": 1.26, "r²SCAN+rVV10": 1.41, "optB88-vdW": 1.3, "RPBE": 0.8, "range": "0.61 eV, 51% of their mean size (0.15 eV without RPBE)"}, "reaction_energy_eV": {"rev-vdW-DF2": -0.86, "r²SCAN+rVV10": -0.92, "optB88-vdW": -0.86, "RPBE": -1.69, "range": "0.83 eV, 77% of their mean size (0.06 eV without RPBE)", "signs": "agree"}, "rates": {"about": "By transition-state theory, at kT/h over the highest in free energy of the top and the two sides, with no tunnelling, diffusion or count of equivalent paths. Where two fragments meet, a constant is per site, and is to be multiplied by both coverages. The adsorbate's atoms vibrate harmonically on a rigid slab, with imaginary modes and those under 50 cm⁻¹ raised to that, which understates the entropy of what is loosely bound.", "°C": [200, 300, 400], "forward": {"rev-vdW-DF2_zero_point_change_to_the_top_eV": -0.08, "rev-vdW-DF2_prefactor_over_the_top_at_300_°C_per_s": "1.2e+14", "log10_rate_constant_per_s": {"rev-vdW-DF2": [1.4, 3.7, 5.3], "r²SCAN+rVV10": [-0.2, 2.4, 4.2], "optB88-vdW": [1.0, 3.3, 5.0], "RPBE": [6.3, 7.8, 8.8], "range": [6.5, 5.4, 4.6], "range_without_RPBE": [1.6, 1.3, 1.1]}}, "backward": {"rev-vdW-DF2_zero_point_change_to_the_top_eV": -0.25, "rev-vdW-DF2_prefactor_over_the_top_at_300_°C_per_s": "2.9e+12", "log10_rate_constant_per_s": {"rev-vdW-DF2": [-7.6, -4.1, -1.5], "r²SCAN+rVV10": [-9.8, -5.8, -3.1], "optB88-vdW": [-8.0, -4.4, -1.8], "RPBE": [-11.5, -7.3, -4.3], "range": [3.9, 3.2, 2.8], "range_without_RPBE": [2.2, 1.7, 1.6]}}}, "in_rev-vdW-DF2": {"apart": {"Mo((CH3)3CN)2(N(CH3)2)2*": "Mo to 2 Mo and 2 Si; N to 1 Mo; N to 1 Si (×2)", "H*": "H to 3 Mo", "Mo((CH3)3CN)2(N(CH3)2)*": "Mo to 2 Mo and 2 Si; N to 1 Si (×2)", "HN(CH3)2*": "N to 1 Mo"}, "along_the_path": {"before": {"eV_against_the_top_on_the_structures_mesh": -1.15, "parting_Mo1–N34_Å": 2.35, "forming_N34–H48_Å": 2.95, "bonded": "Mo to 2 Mo and 2 Si; N to 1 Mo; N to 1 Si (×2); H to 3 Mo"}, "top": {"eV_against_the_top_on_the_structures_mesh": 0.0, "parting_Mo1–N34_Å": 3.67, "forming_N34–H48_Å": 1.52, "bonded": "Mo to 2 Mo and 2 Si; N to 1 Mo; N to 1 Si (×2); H to 1 Mo"}, "after": {"eV_against_the_top_on_the_structures_mesh": -0.81, "parting_Mo1–N34_Å": 3.84, "forming_N34–H48_Å": 1.04, "bonded": "Mo to 2 Mo and 2 Si; N to 1 Mo; N to 1 Si (×2)"}}, "at_the_top": {"bonds_to_the_slab_Å": {"Mo1–Si(s)": [2.64, 3.11], "Mo1–Mo(s)": [2.67, 2.99], "N29–Mo(s)": [2.19], "N34–Si(s)": [1.89], "N43–Si(s)": [1.9], "H48–Mo(s)": [2.15]}, "own_bonds_Å": {"C2–C6": 1.54, "C6–C7": 1.54, "C6–C11": 1.54, "Mo1–N15": 1.78, "C6–N15": 1.45, "C16–C20": 1.54, "C20–C21": 1.53, "C20–C25": 1.54, "Mo1–N29": 1.9, "C20–N29": 1.49, "C30–N34": 1.46, "N34–C35": 1.46, "Mo1–N43": 2.16, "C39–N43": 1.47, "N43–C44": 1.47}, "bader_charge_e": -1.18, "bader_charges_e": {"Mo1": 1.44, "C2": 0.03, "C6": 0.39, "C7": 0.02, "C11": 0.03, "N15": -1.07, "C16": 0.02, "C20": 0.33, "C21": 0.01, "C25": 0.01, "N29": -1.08, "C30": 0.31, "N34": -1.27, "C35": 0.31, "C39": 0.3, "N43": -1.32, "C44": 0.27}, "work_function_eV": {"clean": 4.7, "with_it": 3.8}, "d_band_centre_of_the_bonded_atoms_when_clean_eV": -0.32, "largest_move_of_a_slab_atom_Å": 0.31, "wavenumbers_cm-1": "1248i 38 52 57 61 71 79 98 104 120 134 140 149 166 176 179 188 191 198 212 223 227 230 246 249 263 264 276 278 280 290 299 304 316 324 343 355 358 368 383 392 447 467 485 487 500 507 530 557 610 694 780 784 887 890 891 894 898 900 917 921 925 929 997 1005 1006 1007 1010 1029 1058 1064 1100 1111 1120 1124 1143 1151 1176 1179 1187 1190 1192 1194 1211 1334 1334 1337 1340 1357 1366 1368 1374 1389 1399 1402 1403 1405 1411 1415 1418 1418 1423 1426 1428 1432 1432 1435 1439 1443 1445 1446 1454 1457 1470 2790 2867 2894 2897 2929 2930 2937 2938 2940 2943 2943 2953 2963 2974 2983 2988 2994 3000 3004 3007 3010 3013 3017 3019 3023 3026 3036 3040 3050 3061", "structure_Å": "Mo1 0.00 0.00 1.90; C2 -1.95 -0.03 5.53; H3 -2.30 -1.03 5.25; H4 -0.94 -0.13 5.95; H5 -2.62 0.36 6.31; C6 -1.93 0.92 4.31; C7 -3.36 1.13 3.78; H8 -3.97 1.66 4.52; H9 -3.34 1.72 2.85; H10 -3.86 0.17 3.56; C11 -1.38 2.28 4.76; H12 -1.44 3.02 3.95; H13 -0.33 2.19 5.09; H14 -1.97 2.66 5.61; N15 -1.05 0.39 3.29; C16 3.48 -2.11 2.92; H17 3.90 -1.09 2.93; H18 3.91 -2.67 3.76; H19 3.82 -2.59 1.99; C20 1.95 -2.10 3.04; C21 1.42 -3.54 3.12; H22 1.60 -4.10 2.20; H23 0.34 -3.53 3.32; H24 1.92 -4.07 3.95; C25 1.58 -1.42 4.38; H26 2.06 -1.96 5.20; H27 1.93 -0.38 4.41; H28 0.50 -1.42 4.53; N29 1.31 -1.37 1.90; C30 -1.98 -4.16 2.25; H31 -1.59 -3.98 3.27; H32 -2.94 -4.72 2.36; H33 -1.27 -4.79 1.70; N34 -2.22 -2.90 1.55; C35 -3.02 -2.00 2.36; H36 -2.49 -1.73 3.28; H37 -3.22 -1.07 1.80; H38 -3.98 -2.48 2.63; C39 2.68 1.54 2.51; H40 2.55 1.54 3.61; H41 3.32 2.40 2.23; H42 3.18 0.62 2.19; N43 1.38 1.67 1.84; C44 0.82 3.00 2.12; H45 0.71 3.14 3.21; H46 -0.21 3.08 1.71; H47 1.47 3.78 1.71; H48 -3.05 -3.17 0.30; Mo(s) -1.20 0.25 -0.47; Mo(s) 1.47 -1.40 -0.28; Si(s) -1.13 -2.30 0.14; Si(s) 1.33 1.23 -0.01; Mo(s) -2.41 -4.05 -1.55"}}, "notes": ["Whatever has over nine atoms other than H is in a wider cell than the rest. Each energy is taken against its own cell's clean slab."], "run_times": ["a search for a fragment's poses with the learned potential PET-MAD (155 atoms): 1,518 s on 16 vCPUs (AMD EPYC).", "a search for a step's saddles with the learned potential PET-MAD (156 atoms): 3,779 s on 16 vCPUs (Intel Xeon).", "rev-vdW-DF2 search for a saddle and its ends in our DFT code, with the learned potential PET-MAD choosing the steps (156 atoms): 6,960 s on 16 vCPUs (Intel Xeon).", "rev-vdW-DF2 relaxation of a slab in our DFT code (108 atoms): 55 s on 16 vCPUs (AMD EPYC).", "rev-vdW-DF2 single point on a slab in our DFT code, with a search for lower electronic states, 3 runs (108 to 156 atoms): 47 to 1,183 s each on 16 vCPUs (AMD EPYC, Intel Xeon).", "r²SCAN+rVV10 single point on a slab in our DFT code, with a search for lower electronic states, 2 runs (108 to 156 atoms): 133 to 228 s each on 16 vCPUs (AMD EPYC).", "optB88-vdW single point on a slab in our DFT code, with a search for lower electronic states, 2 runs (108 to 156 atoms): 56 to 195 s each on 16 vCPUs (AMD EPYC, Intel Xeon).", "RPBE single point on a slab in our DFT code, with a search for lower electronic states, 2 runs (108 to 156 atoms): 42 to 170 s each on 16 vCPUs (AMD EPYC, Intel Xeon).", "searches for saddles and their ends with a learned potential, and not DFT (156 atoms): 13 s on one shared H100.", "rev-vdW-DF2 force constants of an adsorbate by finite differences in our DFT code, 8 runs (156 atoms): 1,289 to 6,220 s each on 16 vCPUs (AMD EPYC, Intel Xeon)."]}